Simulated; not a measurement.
{"reaction": "Ta(NEt)I3 → Ta(NEt)I2 + I", "what": "Loss of I from (ethylimido)triiodotantalum as a radical, in the gas", "ligands": {"NEt": "ethylimido"}, "about": "Each species is calculated as one uncharged molecule in vacuum, in its lowest form found, whatever its form in a real solid, liquid or vapour. Molecules are chosen to fill series, and some have never been made.", "series": ["Loss of X from Ta(NEt)X3 as a radical, in the gas", "Loss of I from TaI3Z (Z doubly bound) as a radical, in the gas"], "method": {"program": "Our DFT code, in Gaussian basis sets, with all electrons and scalar relativity (X2C).", "structures": "Shapes, conformers and spins were searched with the learned potential OrbMol-v2. The lowest few of each spin were then relaxed in PBE0-D3(BJ), which also gave the harmonic vibrations. That used x2c-TZVPPall on C and H, and the energies' basis on other atoms.", "energies": "Single points on those structures, each with a search for lower electronic states, in x2c-TZVPPall (quadruple zeta from K on) with added diffuse functions, and with no counterpoise correction. Open shells are unrestricted, and so is a singlet where that lowers it. Each species has the spin that is lowest in ωB97M-V, which is the main method. ωB97M(2) is a double hybrid. Its second-order term can fail badly for a partly filled d shell, above all in the first row.", "CCSD(T)": "On restricted Hartree–Fock orbitals, in x2c-TZVPPall, plus MP2's change on going to x2c-QZVPPall with added diffuse functions. Hf to Hg instead have cc-pwCVTZ-PP and cc-pwCVQZ-PP, with core potentials. The valence is correlated, with any shells just under it, and the rest is frozen. It isn't extrapolated to a complete basis.", "ωB97M-V in PySCF": "A repeat in a second code, PySCF, on the same structures, in def2-TZVPPD, which has core potentials beyond Kr and otherwise no relativity.", "thermal_terms": "An ideal gas at 1 bar, of rigid rotors with PBE0-D3(BJ)'s unscaled harmonic vibrations. The entropy of modes under about 100 cm⁻¹ is damped by Grimme's formula. Only one conformer counts, so entropies and free energies of floppy molecules are rough. All the methods share these terms, and the spin–orbit shift.", "charges_and_bond_orders": "Intrinsic charges and spin populations come from our DFT code's own form of intrinsic atomic orbitals, and bond orders are Wiberg–Mayer indices in similar orbitals.", "spin_orbit_coupling": "Its shift is that of self-consistent two-component PBE0, in a triple-zeta basis with spin–orbit core potentials on heavy atoms. A light degenerate radical has its first-order lowering instead, and a free F, Cl or Br atom has its hydride's shift plus that lowering (an atom's from our DFT code's built-in PBE atom)."}, "check_against_measurements": "On 30 measured transition metals' bond enthalpies (nearly all to F, Cl or methyl, and none of them to Zr or Hf), ωB97M-V is off by a mean of 18 kJ/mol (4.8%), and passes the marks that were set beforehand. Its changes between like molecules are 23% off, and 47 of the 49 clear ones have the right sign. The other methods' mean errors are PBE0-D3(BJ) 3.7%, r²SCAN-D4 6.2%, ωB97M(2) 5.3%, CCSD(T) 3.8% on 25. CCSD(T)'s leaves out 1 case with a free Cu atom or opposed spins, withheld by a rule made after this check showed that such values can be far off.", "check_of_the_search": "Of 139 random reactions that were searched again, with 2.5 times the effort and other random starts, 0 of 263 species and 2 of 32 saddles came out over 4 kJ/mol lower. The largest fall in a barrier was 41 kJ/mol (13%). The reaction enthalpies moved by a mean of 0.1 kJ/mol (0.04%). That leaves out 1 whose repeat hadn't ended.", "products_less_reactants": {"enthalpy_at_298_K_kJ_per_mol": {"ωB97M-V": 313.0, "PBE0-D3(BJ)": 332.4, "r²SCAN-D4": 330.4, "ωB97M(2)": 341.2, "CCSD(T)": 335.3, "ωB97M-V in PySCF": 309.0}, "agreement": "The 6 values agree on its sign. They span 32 kJ/mol, or 10% of ωB97M-V's.", "its_parts_kJ_per_mol": {"ωB97M-V electronic energy": 346.8, "spin–orbit shift": -32.0, "PBE0-D3(BJ) zero-point energy": -2.8, "heating to 298 K": 1.0}, "PBE0-D3(BJ)_entropy_at_298_K_J_per_mol_K": 155, "ωB97M-V_Gibbs_energy_at_1_bar_kJ_per_mol": {"298 K": 267, "500 K": 234, "700 K": 201}, "D3(BJ)_dispersion's_part_of_PBE0's_value_kJ_per_mol": 14.6}, "the_broken_bond_in_PBE0-D3(BJ)": {"ligand": "I", "distances_Å": {"Ta–I": 2.642}, "bond_order": 1.03, "relaxed_force_constant_N_per_m": 184, "ligand's_intrinsic_charge_e": -0.25, "ligand's_Bader_charge_e": -0.48, "electronic_energy_to_part_the_unrelaxed_fragments_kJ_per_mol": 389, "their_relaxation_afterwards_kJ_per_mol": {"the rest": -24, "the ligand": 0}}, "ceilings_on_the_rate": {"method": "A rough ceiling, as no path was searched: the equilibrium constant, times the rate at which the two products would rejoin if every collision of hard spheres 5 Å across did so, and at most kT/h. A barrier to rejoining, a change of spin or the need to line up makes the real rate lower, perhaps by powers of ten. It's the forward rate alone, in the high-pressure limit, so a small molecule at a reactor's pressure can be far slower, and a surface far faster. The rates aren't checked against measurements, and an error of 10 kJ/mol changes one 8-fold at 300 °C. The methods share their entropies, whose error can be tenfold too, and isn't in the spread.", "200 °C": {"log10_of_the_rate_per_s": {"ωB97M-V": -16.7, "PBE0-D3(BJ)": -18.9, "r²SCAN-D4": -18.7, "ωB97M(2)": -19.9, "CCSD(T)": -19.2}, "spread_across_methods_in_powers_of_ten": 3.1, "in_ωB97M-V": {"set_by": "the products' parting", "ΔH_kJ_per_mol": 312, "log10_of_the_prefactor_of_exp(−ΔH/RT)_per_s": 17.8}}, "300 °C": {"log10_of_the_rate_per_s": {"ωB97M-V": -10.7, "PBE0-D3(BJ)": -12.5, "r²SCAN-D4": -12.3, "ωB97M(2)": -13.3, "CCSD(T)": -12.7}, "spread_across_methods_in_powers_of_ten": 2.6, "in_ωB97M-V": {"set_by": "the products' parting", "ΔH_kJ_per_mol": 312, "log10_of_the_prefactor_of_exp(−ΔH/RT)_per_s": 17.7}}, "400 °C": {"log10_of_the_rate_per_s": {"ωB97M-V": -6.5, "PBE0-D3(BJ)": -8.0, "r²SCAN-D4": -7.8, "ωB97M(2)": -8.6, "CCSD(T)": -8.2}, "spread_across_methods_in_powers_of_ten": 2.2, "in_ωB97M-V": {"set_by": "the products' parting", "ΔH_kJ_per_mol": 312, "log10_of_the_prefactor_of_exp(−ΔH/RT)_per_s": 17.7}}}, "species": [{"species": "Ta(NEt)I3", "name": "(ethylimido)triiodotantalum", "formula": "C2H5I3NTa", "spin": "singlet", "starts_relaxed": {"by the learned potential": 24, "by DFT, until clearly higher": 2}, "in_PBE0-D3(BJ)": {"bonds_to_the_centre": [{"ligand": "NEt", "count": 1, "distances_Å": {"Ta–N": 1.733}, "bond_order": 2.17, "relaxed_force_constant_N_per_m": 833, "ligand's_intrinsic_charge_e": -0.21}, {"ligand": "I", "count": 3, "distances_Å": {"Ta–I": 2.642}, "bond_order": 1.03, "relaxed_force_constant_N_per_m": 184, "ligand's_intrinsic_charge_e": -0.25}], "angles_degrees": {"I–Ta–I": [113], "I–Ta–N": [106]}, "centre's_charge_e": {"intrinsic": 0.95, "Bader": 2.11}, "dipole_moment_D": 2.0, "highest_filled_level_eV": -7.43, "orbital_gap_eV": 4.87, "zero_point_energy_kJ_per_mol": 191.6, "entropy_at_298_K_J_per_mol_K": 482, "strongest_harmonic_infrared_bands_[cm⁻¹,km/mol]": [[232, 50], [1351, 83], [1378, 114], [3025, 36], [3140, 38]], "atoms_Å": "Ta 0.000 0.000 0.000; C 2.666 -0.384 2.897; C 2.340 0.772 1.967; N 1.288 0.447 1.070; H 1.792 -0.661 3.487; H 2.983 -1.258 2.327; H 3.471 -0.103 3.579; H 3.224 1.052 1.382; H 2.046 1.655 2.545; I -1.808 1.916 0.201; I 1.082 -0.149 -2.404; I -0.882 -2.333 0.867"}}, {"species": "Ta(NEt)I2", "name": "(ethylimido)diiodotantalum", "formula": "C2H5I2NTa", "spin": "doublet", "⟨S²⟩_in_ωB97M-V": 0.756, "starts_relaxed": {"by the learned potential": 32, "by DFT, until clearly higher": 2}, "in_PBE0-D3(BJ)": {"bonds_to_the_centre": [{"ligand": "NEt", "count": 1, "distances_Å": {"Ta–N": 1.738}, "bond_order": 2.19, "relaxed_force_constant_N_per_m": 811, "ligand's_intrinsic_charge_e": -0.25}, {"ligand": "I", "count": 2, "distances_Å": {"Ta–I": 2.651}, "bond_order": 0.97, "relaxed_force_constant_N_per_m": 174, "ligand's_intrinsic_charge_e": -0.32}], "angles_degrees": {"I–Ta–I": [136], "I–Ta–N": [112]}, "centre's_charge_e": {"intrinsic": 0.89, "Bader": 1.8}, "centre's_intrinsic_spin_population": 1.15, "dipole_moment_D": 1.63, "highest_filled_level_eV": -6.36, "orbital_gap_eV": 3.61, "zero_point_energy_kJ_per_mol": 188.8, "entropy_at_298_K_J_per_mol_K": 456, "strongest_harmonic_infrared_bands_[cm⁻¹,km/mol]": [[238, 40], [1353, 91], [1372, 129], [3026, 37], [3137, 44]], "atoms_Å": "Ta 0.000 0.000 0.000; C 0.399 -2.317 3.193; C 1.052 -2.357 1.822; N 0.596 -1.304 0.982; H -0.685 -2.399 3.104; H 0.761 -3.142 3.810; H 0.629 -1.379 3.700; H 0.838 -3.312 1.330; H 2.142 -2.289 1.918; I -2.469 0.697 0.667; I 1.802 0.837 -1.756"}}, {"species": "I", "name": "iodine atom", "formula": "I", "smiles": "[I]", "spin": "doublet", "⟨S²⟩_in_ωB97M-V": 0.753}], "run_times": ["search over shapes, conformers and spins, with the learned potential OrbMol-v2, 2 runs (11 to 12 atoms): 51 to 54 s each on 4 vCPUs (AMD EPYC).", "PBE0-D3(BJ) relaxations and vibrations, in our DFT code, 2 runs (11 to 12 atoms): 708 to 1,514 s each on 8 vCPUs (AMD EPYC).", "single points in four functionals, with PBE0's charges and bond orders, in our DFT code, 2 runs (11 to 12 atoms): 245 to 304 s each on 8 vCPUs (AMD EPYC).", "PBE0-D3(BJ) relaxations and vibrations, in our DFT code (1 atoms): 6 s on 4 vCPUs (AMD EPYC).", "single points in four functionals, with PBE0's charges and bond orders, in our DFT code (1 atoms): 7 s on 4 vCPUs (AMD EPYC).", "PBE0 single points without and with spin–orbit coupling, in our DFT code, 2 runs (11 to 12 atoms): 23 to 90 s each on 8 vCPUs (AMD EPYC).", "CCSD(T) in a triple-zeta basis, and MP2 in a quadruple-zeta one, in our DFT code (12 atoms): 20 s on one H200.", "CCSD(T) in a triple-zeta basis, and MP2 in a quadruple-zeta one, in our DFT code, in which at least one calculation stopped for want of memory (11 atoms): 619 s on 16 vCPUs (Intel Xeon).", "CCSD(T) in a triple-zeta basis, and MP2 in a quadruple-zeta one, in our DFT code (11 atoms): 1,412 s on 32 vCPUs (AMD EPYC).", "PBE0 single points without and with spin–orbit coupling, in our DFT code (1 atoms): 4 s on 4 vCPUs (AMD EPYC).", "CCSD(T) in a triple-zeta basis, and MP2 in a quadruple-zeta one, in our DFT code (1 atoms): 5 s on 4 vCPUs (AMD EPYC).", "PBE0-D3(BJ) single points of the two unrelaxed fragments, in our DFT code (11 atoms): 45 s on 8 vCPUs (AMD EPYC)."]}